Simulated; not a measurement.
{"formula": "Ag3Br3F", "space_group": "Cmcm", "property": "relaxed structure and formation energy", "method": {"name": "r²SCAN+rVV10", "program": "dft"}, "notes": ["A learned potential took the relaxation's first steps, and DFT finished it. No distortion of lower symmetry was looked for, except any that an order of spins or orbitals brings, so the crystal may be unstable against one.", "The hull is built from a list of measured and predicted phases of these elements, in the same method. Most of those were relaxed by a learned potential and then loosely by DFT, which in a few left the potential's cell as it was.", "In our tests the cohesive energies of 22 transition metals missed by 0.4 eV per atom on average, and a compound carries its elements' errors in proportion.", "The states at the Fermi level are averaged over about 0.1 eV.", "A label such as Ag1 counts that element's sites, in the structure's order.", "The formation energy is relative to fcc Ag, solid Br₂ and F₂ molecules.", "Our list of phases has no other structure of this formula, so none was compared."], "caution": "Some of these results are doubtful; see the notes after them.", "structure": {"cell": {"a": 9.587, "b": 12.14, "c": 5.462}, "sites": [["Ag", "4c", 0, 0.1301, 0.25], ["Ag", "8g", 0.2188, 0.376, 0.25], ["Br", "4c", 0, 0.8829, 0.25], ["Br", "8g", 0.2168, 0.6221, 0.25], ["F", "4c", 0, 0.3281, 0.25]], "relaxed_in": "r²SCAN+rVV10", "before_relaxation": {"source": "a calculated one from the Alexandria database", "space_group": "Cmcm", "cell": {"a": 9.745, "b": 12.978, "c": 5.537}, "sites": [["Ag", "4c", 0, 0.1379, 0.25], ["Ag", "8g", 0.2193, 0.3787, 0.25], ["Br", "4c", 0, 0.8828, 0.25], ["Br", "8g", 0.227, 0.6212, 0.25], ["F", "4c", 0, 0.3325, 0.25]]}}, "values": {"formation_energy_eV_per_atom": -0.601, "energy_above_hull_meV_per_atom": 15, "cohesive_energy_eV_per_atom": 2.72, "band_gap_eV": 0.0, "states_at_fermi_level_per_eV_per_atom": 0.49, "unenhanced_sommerfeld_coefficient_mJ_per_K2_per_mol_of_atoms": 1.16, "density_g_per_cm3": 6.09, "volume_Å3_per_atom": 22.7, "magnetic_order": "none", "dimensions_of_bonding": 3, "is_polar": false, "nearest_neighbours_Å": {"Ag–F": 2.18, "Ag–Br": 2.7}, "neighbours": {"Ag1": "1 F at 2.40 Å and 5 Br (2 at 2.72, 2 at 2.74 and 1 at 3.00 Å) [AgFBr₅ octahedron, uneven bonds, angles 87 to 93°]", "Ag2": "1 F at 2.18 Å and 5 Br at 2.70 to 3.14 Å [AgFBr₅ octahedron, uneven bonds, angles 80 to 105°]", "Br1": "5 Ag (2 at 2.70, 2 at 2.74 and 1 at 3.00 Å)", "Br2": "5 Ag at 2.72 to 3.14 Å", "F": "3 Ag (2 at 2.18 and 1 at 2.40 Å)"}, "shortest_distances_of_other_pairs_Å": {"Ag–Ag": 3.65}, "lowest_mixture_of_other_formulas": [{"formula": "Ag5Br6", "space_group": "C2/m", "share_of_atoms": 0.786, "formation_energy_eV_per_atom": -0.418, "structure_is_from": "Alexandria"}, {"formula": "AgF2", "space_group": "Pbca", "share_of_atoms": 0.214, "formation_energy_eV_per_atom": -1.343, "structure_is_from": "the Materials Project"}], "energy_above_that_mixture_meV_per_atom": 15}, "notes_on_the_results": {"notes": ["Through its 5 Br and 1 F, Ag1 shares edges with 10 Ag, and corners with 2 Ag (Ag–Br–Ag 173°). Through its 5 Br and 1 F, Ag2 shares edges with 8 Ag, and corners with 6 Ag (Ag–F/Br–Ag 149 to 179°).", "The relaxed crystal is itself among the listed phases, one from Alexandria.", "No lower state came from starting with parallel or opposed spins.", "By the formula's charges, there are holes on its Ag or its anions, which r²SCAN+rVV10 may spread too far. So the real crystal may have moments or a gap, as most other salts with such holes do in our calculations."], "on_the_method": {"known_error": "On compounds with a large volume per atom in our tests, it missed measured formation enthalpies by 0.06 eV per atom and volumes by 1.7% on average. Its competing phases and elements may have used any of our builds. Put on one zero, their energies agreed within 0.13 meV per atom in nine of ten, but about one magnetic run in fifty ended in another state."}}, "run_times": {"relaxation_and_ground_state": ["The learned potential PET-MAD, first guess at the structure, which DFT may not use (14 atoms): 12 s on 4 vCPUs (Intel Xeon).", "r²SCAN+rVV10 single point, 13 runs (14 atoms): from 7 s (72 k-points, light settings) to 31 s (54 k-points, spin-polarised, light settings) on 4 vCPUs (AMD EPYC), summing to 3.1 min.", "r²SCAN+rVV10 single point, 7 runs: from 8 s (14 atoms, 54 k-points, spin-polarised, light settings) to 18 s (28 atoms, 32 k-points, spin-polarised, light settings) on 16 vCPUs (AMD EPYC), summing to 88 s.", "r²SCAN+rVV10 relaxation (14 atoms, 120 k-points, 7 steps): 17 s on 16 vCPUs (AMD EPYC).", "r²SCAN+rVV10 single point with band energies (14 atoms, 175 k-points, bands at 150 k-points): 16 s on 16 vCPUs (AMD EPYC).", "Together these used 46 vCPU-minutes."]}}